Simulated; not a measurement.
{"formula": "CdMnAl4Se8", "space_group": "P-4", "property": "Bader charges", "method": {"name": "r²SCAN+rVV10, with Bader's analysis of the density", "program": "our DFT code", "known_error": "In our tests on over 100 crystals, our DFT code's and VASP's mean charges of an element differed by 0.01 e in the median, and by about 0.3 e at most, in perchlorates, where our DFT code's match a calculation with all the electrons."}, "notes": ["Sites are numbered by element in the order of the structure's list, and are given only where an element's atoms differ by 0.05 e or more.", "A Bader charge is not an oxidation state: in a salt it's usually smaller, and in an alloy it also counts how the atoms share the space.", "Our own script averages the atoms' charges, and gives any maximum of the density on a bond between two like atoms of a non-metal or metalloid to those atoms.", "The remaining notes are on the crystal's structure and ground state.", "Without a U, the gap in r²SCAN+rVV10 of a compound with moments on an open d shell can be several times too narrow.", "r²SCAN+rVV10 can choose the wrong magnetic order, or give one to a crystal that really has none."], "structure": {"cell": {"a": 5.725, "c": 10.726}, "sites": [["Cd", "1a", 0, 0, 0], ["Mn", "1d", 0.5, 0.5, 0.5], ["Al", "1b", 0, 0, 0.5], ["Al", "1c", 0.5, 0.5, 0], ["Al", "2g", 0, 0.5, 0.2517], ["Se", "4h", 0.2357, 0.2411, 0.6323], ["Se", "4h", 0.2632, 0.7269, 0.861]], "relaxed_in": "r²SCAN+rVV10", "starting_structure": "a calculated one, made by putting other elements into a structure from the Materials Project or the Crystallography Open Database and relaxing it with the learned potential PET-OMat"}, "values": {"mean_charges_e": {"Cd": 0.8, "Mn": 1.14, "Al": 2.22, "Se": -1.36}, "charges_of_unlike_sites_e": {"Se1": -1.4, "Se2": -1.31}, "mean_basin_volumes_Å3": {"Cd": 21.1, "Mn": 15.4, "Al": 6.3, "Se": 36.2}}, "ground_state": {"method": "r²SCAN+rVV10", "program": "our DFT code", "energy_above_hull_meV_per_atom": 0, "magnetic_order": "antiferromagnetic"}, "run_times": {"this_property": ["Our DFT code, r²SCAN+rVV10 single point with Bader charges (28 atoms, 64 k-points, spin-polarised): 2.9 min on 16 vCPUs (Intel Xeon)."]}}